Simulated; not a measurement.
{"formula": "La5In4Ga", "space_group": "P4/mmm", "property": "relaxed structure and formation energy", "method": {"name": "r²SCAN", "program": "dft", "known_error": "On alloys and other crystals with few anions or none in our tests, it missed measured formation enthalpies by 0.05 eV per atom and volumes by 1.5% on average. Its competing phases and elements may have used any of our builds. Put on one zero, their energies agreed within 0.13 meV per atom in nine of ten, but about one magnetic run in fifty ended in another state."}, "notes": ["DFT took every step of the relaxation. No distortion of lower symmetry was looked for, except any that an order of spins or orbitals brings, so the crystal may be unstable against one.", "The hull is built from a list of measured and predicted phases of these elements, in the same method. Most of those were relaxed by a learned potential and then loosely by DFT, which in a few left the potential's cell as it was.", "The states at the Fermi level are averaged over about 0.1 eV.", "A label such as La1 counts that element's sites, in the structure's order.", "The formation energy is relative to double hcp La, tetragonal In and α-Ga.", "Our list of phases has no other structure of this formula, so none was compared."], "caution": "Some of these results are doubtful; see the notes after them.", "structure": {"cell": {"a": 3.888, "c": 19.927}, "sites": [["La", "1a", 0, 0, 0], ["La", "2g", 0, 0, 0.205], ["La", "2g", 0, 0, 0.409], ["In", "2h", 0.5, 0.5, 0.1026], ["In", "2h", 0.5, 0.5, 0.3066], ["Ga", "1d", 0.5, 0.5, 0.5]], "relaxed_in": "r²SCAN", "before_relaxation": {"source": "a calculated one from the Alexandria database", "space_group": "P4/mmm", "cell": {"a": 3.887, "c": 19.937}, "sites": [["La", "1a", 0, 0, 0], ["La", "2g", 0, 0, 0.2047], ["La", "2g", 0, 0, 0.4091], ["In", "2h", 0.5, 0.5, 0.1023], ["In", "2h", 0.5, 0.5, 0.3064], ["Ga", "1d", 0.5, 0.5, 0.5]]}}, "values": {"formation_energy_eV_per_atom": -0.634, "energy_above_hull_meV_per_atom": 32, "cohesive_energy_eV_per_atom": 3.84, "band_gap_eV": 0.0, "states_at_fermi_level_per_eV_per_atom": 0.44, "unenhanced_sommerfeld_coefficient_mJ_per_K2_per_mol_of_atoms": 1.04, "density_g_per_cm3": 6.75, "volume_Å3_per_atom": 30.12, "magnetic_order": "none", "dimensions_of_bonding": 3, "is_polar": false, "nearest_neighbours_Å": {"La–Ga": 3.29, "La–In": 3.41}, "neighbours": {"La1": "8 In at 3.43 Å and 4 La at 3.89 Å", "La2": "8 In (4 at 3.41 and 4 at 3.42 Å) and 4 La at 3.89 Å", "La3": "4 Ga at 3.29 Å, 4 In at 3.42 Å and 5 La (1 at 3.63 and 4 at 3.89 Å)", "In1": "8 La (4 at 3.42 and 4 at 3.43 Å)", "In2": "8 La (4 at 3.41 and 4 at 3.42 Å)", "Ga": "8 La at 3.29 Å [cube]"}, "shortest_distances_of_other_pairs_Å": {"In–Ga": 3.85, "In–In": 3.89, "Ga–Ga": 3.89}, "lowest_mixture_of_other_formulas": [{"formula": "LaIn", "space_group": "I4/mmm", "share_of_atoms": 0.8, "formation_energy_eV_per_atom": -0.66, "structure_is_from": "our own calculations"}, {"formula": "LaGa", "space_group": "Cmcm", "share_of_atoms": 0.2, "formation_energy_eV_per_atom": -0.69, "structure_is_from": "the Materials Project"}], "energy_above_that_mixture_meV_per_atom": 32}, "notes_on_the_results": {"notes": ["Started from a learned potential's guess instead, DFT relaxes the crystal into another form, which isn't clearly lower.", "The relaxed crystal is itself among the listed phases, one from Alexandria.", "No lower state came from starting with parallel or opposed spins."]}, "run_times": {"relaxation_and_ground_state": ["The learned potential PET-MAD, first guess at the structure, which DFT may not use (10 atoms): 12 s on 4 vCPUs (AMD EPYC).", "r²SCAN single point, 20 runs: from 9 s (10 atoms, 100 k-points, light settings) to 87 s (10 atoms, 196 k-points, spin-polarised, light settings) on 4 vCPUs (AMD EPYC), summing to 11 min.", "r²SCAN single point, 9 runs (spin-polarised): from 10 s (20 atoms, 81 k-points, light settings) to 38 s (20 atoms, 98 k-points, light settings) on 16 vCPUs (AMD EPYC), summing to 2.7 min.", "r²SCAN relaxation, 2 runs (10 atoms, 128 k-points): 8 s (3 steps) and 40 s (spin-polarised, 6 steps) on 16 vCPUs (AMD EPYC).", "r²SCAN relaxation (10 atoms, 50 k-points, 2 steps): 11 s on 4 vCPUs (AMD EPYC).", "r²SCAN single point with band energies (10 atoms, 144 k-points, bands at 96 k-points): 14 s on 16 vCPUs (AMD EPYC).", "Together these used 1.7 vCPU-hours."]}}